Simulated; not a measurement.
{"step": "chd* → cyclo[CH2CHCHCHCHCH]* + H*", "covered_by": "(Cp)*, 3 in the cell, or 1.9 a nm²", "abbreviations": {"chd": "1,3-cyclohexadiene, C6H8", "Cp": "cyclopentadienyl, C5H5"}, "face": "Ir(111)", "about": "Part of a network of reactions for the thermal atomic layer deposition of Ir on itself. The slab was cut from the crystal at rev-vdW-DF2's lattice (a = 3.859 Å), and is 11.1 Å thick, with its lowest 67% of atoms held. In rev-vdW-DF2's tests of this slab with Cl, CO and an adatom, a finer k-mesh than the energies' moved an energy of adsorption by up to 0.02 eV (1.0%), a wider cell (where the site was the same) by 0.05 eV (2.3%), and more held layers by 0.06 eV (2.9%), where the percentages are of those energies' mean size.", "method": "Plane-wave PAW DFT in our DFT code. rev-vdW-DF2 made the structures and vibrations, from starts that learned potentials proposed, and r²SCAN+rVV10, optB88-vdW and RPBE are single points on those structures. optB88-vdW is close kin to rev-vdW-DF2, so their agreement shows little. RPBE has no dispersion, so it binds large fragments too weakly, to the slab and to each other. A star marks what is adsorbed. Energies are electronic, with no zero-point energy unless they say so. PET-MAD ran with D3 dispersion. The slab is Ir150, with its lowest 100 atoms held, in a cell of 1.61 nm² by 27.5 Å, with a dipole correction. Its k-mesh is 2×2 shifted for structures and 3×3 shifted for energies, which are extrapolated from a Gaussian smearing of 0.2 eV. Each energy had a search for lower electronic states. rev-vdW-DF2's also tested for a magnet, and the other methods have spin only where it found one. In a bond or a structure the slab's atoms are marked (s) and the layer's (l), and z is from the slab's highest atom under the layer alone. Atoms count as bonded within 1.22 times the sum of their covalent radii plus 0.1 Å, and hollows of different stacking aren't told apart. Wavenumbers are with the slab held still, so by the reduced mass the stretch of a bond to one of its atoms is too low, by up to about half where that atom is much the lighter. The layer is held still too, so the stretch of a heavy atom's bond to one of its light atoms can be several times too low. The layer's copies are spectators, and whatever the equation names is added to them. Every structure has that same count, which stay whole on the slab but are arranged anew, and its energy is taken against the layer alone, as its own search arranged it, which needn't be the lowest way. What is added can squeeze the spectators into the rest of a small cell, which can cost more than on a wide face at this coverage. Only a metal atom that is added, bare or in a complex, may bond to spectators, and not if one of its ligands is their like. Any other bond to one counts as another species, and so as another step. Whether such a layer would form, or last at a process's temperature, isn't tested here. Each reactant and product is at its lowest found, in a cell of its own with the whole layer.", "the_layer_alone_in_rev-vdW-DF2": {"copies_by_their_bonds": {"C to 1 Ir (×5)": 3}}, "search": "The learned potential PET-MAD began 18 scans and 40 guesses with the bonds half made, tried tops in 112 further arrangements of the spectators, and refined the lowest. DFT tried 3 of its lowest paths, and a lower one may exist. Moves between sites, of the spectators too, are taken to be faster than the step.", "known_errors": ["Against 15 barriers of small molecules on Ru, Rh, Ir and NiAl, derived from measurements (three are those of functionals that match molecular beams, one of them RPBE), the mean absolute error was 0.41 eV (46% of the mean size) in rev-vdW-DF2, 0.50 (55%) in r²SCAN+rVV10, 0.35 (39%) in optB88-vdW and 0.16 (18%) in RPBE. On average rev-vdW-DF2 put the 7 from the gas 0.56 eV (77%) too low, the 5 splittings on the surface 0.29 eV (31%) too low and the 3 recombinations 0.28 eV (22%) too high. In rev-vdW-DF2, 29 differences between them of over 0.2 eV (0.87 on average) were 58% off, and 86% had the right sign. So rev-vdW-DF2 missed our pass mark (0.2 eV and 25%, with differences under 50% off and 85% right in sign). RPBE met it. Trends between faces are barely tested. No measured case had a halogen, a precursor or a large ligand, or was on Mo or a silicide.", "That check is of clean faces. Among spectators only two values were checked, water's binding among O on Ru and CO's barrier to burning among O on Rh (with 0.44 of a layer, against the measured 0.5), and the mean absolute error was 0.18 eV (20% of the mean size) in rev-vdW-DF2, 0.33 (37%) in r²SCAN+rVV10, 0.18 (21%) in optB88-vdW and 0.27 (30%) in RPBE. These are too few for a pass.", "A lower arrangement may exist. A fragment that is no step's reactant has seldom had such a start.", "Of 161 random states and tops on covered faces, a search twice as long from another seed found one lower by over 0.1 eV for 29 (18%), by 1.12 eV at most, and only a higher one for 25. It found one for 1 of the 2 that had none.", "In 14 random cases with no spin in the narrower cells, VASP's r²SCAN+rVV10 gave the saddles' heights over their two ends within 0.008 eV of this program's on average (1.0% of their mean size), and 0.04 eV at worst."], "outcome": "The top is a saddle that was converged on DFT's forces, with a negative curvature along its mode. DFT relaxations from its two sides gave the structures before and after it. Those could stop at 0.05 eV/Å, so either may be a shelf and no true minimum.", "top_above_the_reactants_eV": {"covered": {"rev-vdW-DF2": 0.61, "r²SCAN+rVV10": 0.56, "optB88-vdW": 0.71, "RPBE": 0.78, "range": "0.22 eV, 33% of their mean size (0.15 eV without RPBE)"}, "clean": {"rev-vdW-DF2": 0.44, "r²SCAN+rVV10": 0.4, "optB88-vdW": 0.53, "RPBE": 0.56}}, "top_above_the_free_molecule_eV": {"covered": {"rev-vdW-DF2": -1.55, "r²SCAN+rVV10": -2.0, "optB88-vdW": -1.35, "RPBE": 0.58, "range": "2.58 eV, 188% of their mean size (0.65 eV without RPBE)", "signs": "differ, but only by RPBE's"}, "clean": {"rev-vdW-DF2": -2.09, "r²SCAN+rVV10": -2.56, "optB88-vdW": -1.85, "RPBE": -0.25}}, "rise_of_the_top_from_the_clean_face_eV": {"rev-vdW-DF2": 0.54, "r²SCAN+rVV10": 0.57, "optB88-vdW": 0.5, "RPBE": 0.82, "range": "0.32 eV, 53% of their mean size (0.07 eV without RPBE)", "signs": "agree"}, "rates": {"about": "By transition-state theory, at kT/h over the highest in free energy of the top and the two sides, with no tunnelling, diffusion or count of equivalent paths. Where two fragments meet, a constant is per site, and is to be multiplied by both coverages. The adsorbate's atoms vibrate harmonically on a rigid slab, with imaginary modes and those under 50 cm⁻¹ raised to that, which understates the entropy of what is loosely bound. They leave out the layer's own vibrations and the entropy of its arrangements. The products apart have no energy here, so no rise to them is counted.", "°C": [200, 300, 400], "forward": {"rev-vdW-DF2_zero_point_change_to_the_top_eV": -0.12, "rev-vdW-DF2_prefactor_over_the_top_at_300_°C_per_s": "5.7e+12", "log10_rate_constant_per_s": {"rev-vdW-DF2": [7.5, 8.5, 9.2], "r²SCAN+rVV10": [8.0, 8.9, 9.5], "optB88-vdW": [6.4, 7.6, 8.4], "RPBE": [5.7, 7.0, 7.9], "range": [2.3, 1.9, 1.6], "range_without_RPBE": [1.6, 1.3, 1.1]}}, "from_the_gas": {"about": "Of an ideal gas that is trapped at every collision, and then either leaves or takes this step, on 15 sites a nm². It assumes a free way to where the path begins, which may be a ready hole in the layer, so the real chance may be orders of magnitude lower.", "collisions_per_site_and_s_at_10_Pa": [9000.0, 8200.0, 7600.0], "log10_chance_per_collision_if_the_way_in_is_free": {"rev-vdW-DF2": [0.0, 0.0, 0.0], "r²SCAN+rVV10": [0.0, 0.0, 0.0], "optB88-vdW": [0.0, 0.0, 0.0], "RPBE": [-11.3, -10.3, -9.6], "range": [11.3, 10.3, 9.6], "range_without_RPBE": [0.0, 0.0, 0.0]}}}, "in_rev-vdW-DF2": {"apart": {"chd*": "C to 1 Ir (×4)", "H*": "H to 1 Ir"}, "along_the_path": {"before": {"eV_against_the_top_on_the_structures_mesh": -0.55, "parting_C7–H8_Å": 1.13, "bonded": "C to 1 Ir (×4)"}, "top": {"eV_against_the_top_on_the_structures_mesh": 0.0, "parting_C7–H8_Å": 1.48, "bonded": "C to 1 Ir (×5); H to 1 Ir"}, "after": {"eV_against_the_top_on_the_structures_mesh": -0.65, "parting_C7–H8_Å": 2.48, "bonded": "C to 1 Ir (×5); H to 2 Ir"}}, "at_the_top": {"bonds_to_the_slab_Å": {"C1–Ir(s)": [2.2], "C3–Ir(s)": [2.19], "C5–Ir(s)": [2.16], "C7–Ir(s)": [2.37], "H8–Ir(s)": [1.63], "C13–Ir(s)": [2.12]}, "own_bonds_Å": {"C1–C3": 1.47, "C3–C5": 1.44, "C5–C7": 1.5, "C7–C10": 1.52, "C1–C13": 1.51, "C10–C13": 1.53}, "bader_charge_e": -0.23, "bader_charges_e": {"C1": -0.07, "C3": -0.08, "C5": -0.07, "C7": -0.06, "C10": 0.06, "C13": -0.08}, "work_function_eV": {"the_layer_alone": 4.04, "with_it": 3.72}, "wavenumbers_cm-1": "755i 144 155 175 255 356 406 446 456 518 553 566 608 794 803 831 843 884 900 919 974 1008 1046 1055 1115 1147 1166 1212 1272 1295 1310 1343 1370 1402 2071 2832 2918 2924 2941 2946 3009 3021", "to_the_nearest_spectators_Å": ["H9–H(l) 2.27", "H4–H(l) 2.34", "H2–H(l) 2.47"], "structure_Å": "C1 0.00 0.00 1.92; H2 0.09 -0.87 2.60; C3 -1.31 0.68 1.98; H4 -2.16 0.08 2.31; C5 -1.46 2.11 1.98; H6 -2.43 2.50 2.30; C7 -0.29 3.03 2.22; H8 0.31 4.17 1.49; H9 -0.59 3.81 2.94; C10 0.93 2.26 2.71; H11 0.75 2.01 3.78; H12 1.83 2.88 2.66; C13 1.15 0.97 1.92; H14 2.08 0.48 2.25; Ir(s) -0.09 -0.91 -0.08; Ir(s) -1.55 1.43 -0.06; Ir(s) -0.10 3.75 -0.04; Ir(s) 1.32 1.39 -0.15; H(l) -1.13 5.97 2.54; H(l) -4.48 -0.22 2.49; H(l) -0.05 -3.32 2.41"}}, "notes": ["Some of the clean face's values are from a cell of another width."], "doubts": ["The barrier to getting through the layer from the gas has no estimate here, and may be what limits this step."], "run_times": ["a search for a fragment's layers with the learned potential PET-MAD (230 atoms): 4,885 s on 16 vCPUs (AMD EPYC).", "anneals by molecular dynamics, and relaxations with a learned potential, and not DFT (180 atoms): 146 s on one shared H100.", "relaxations with a learned potential, and not DFT (180 atoms): 1 s on one shared H100.", "rev-vdW-DF2 relaxation of a slab in our DFT code, 4 runs (180 atoms): 257 to 403 s each on 16 vCPUs (AMD EPYC, Intel Xeon).", "a run of our DFT code that needed more memory, 3 runs (180 to 194 atoms): 310 to 474 s each on 16 vCPUs (AMD EPYC, Intel Xeon).", "rev-vdW-DF2 single point on a slab in our DFT code, with a search for lower electronic states, 3 runs (180 to 194 atoms): 884 to 1,050 s each on 32 vCPUs (AMD EPYC, Intel Xeon).", "a search for a fragment's poses with the learned potential PET-MAD (164 atoms): 1,058 s on 16 vCPUs (AMD EPYC).", "a search for a step's saddles with the learned potential PET-MAD, 2 runs (164 to 194 atoms): 1,349 to 3,971 s each on 16 vCPUs (Intel Xeon).", "a search for a fragment's poses among spectators with the learned potential PET-MAD (194 atoms): 786 s on 16 vCPUs (AMD EPYC).", "rev-vdW-DF2 search for a saddle and its ends in our DFT code, with the learned potential PET-MAD choosing the steps (194 atoms): 1,886 s on 16 vCPUs (AMD EPYC).", "r²SCAN+rVV10 single point on a slab in our DFT code, with a search for lower electronic states, 2 runs (180 to 194 atoms): 1,218 to 1,335 s each on 16 vCPUs (Intel Xeon).", "optB88-vdW single point on a slab in our DFT code, with a search for lower electronic states, 2 runs (180 to 194 atoms): 444 to 710 s each on 16 vCPUs (Intel Xeon).", "RPBE single point on a slab in our DFT code, with a search for lower electronic states, 2 runs (180 to 194 atoms): 559 to 607 s each on 16 vCPUs (Intel Xeon).", "rev-vdW-DF2 single point on a slab in our DFT code, with a search for lower electronic states (180 atoms): 213 s on 16 vCPUs (Intel Xeon).", "rev-vdW-DF2 force constants of an adsorbate by finite differences in our DFT code, 3 runs (194 atoms): 2,614 to 3,734 s each on 16 vCPUs (Intel Xeon)."]}